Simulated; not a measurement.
{"formula": "MgTe2O5", "space_group": "Pbcn", "property": "point defect", "of": {"defect": "F on O's site", "site": ["O", "8d", 0.1897, 0.2051, 0.1832]}, "method": {"name": "HSE06 supercell at one k-point, with the atoms held where r²SCAN left them after a search in PBEsol, and corrected for its size", "program": "VASP 6.6.1, with our DFT code for the band gap and the permittivities, and pydefect 0.10.1 for the correction"}, "notes": ["Only the nearest neighbours are listed, so longer bonds may be left out.", "The remaining notes are on the crystal's structure and ground state.", "The gap in r²SCAN is typically 20 to 30% too narrow, by our tests."], "caution": "Some of these results are doubtful; see the notes after them.", "structure": {"cell": {"a": 7.291, "b": 10.697, "c": 5.988}, "sites": [["Mg", "4c", 0, 0.0574, 0.25], ["Te", "8d", 0.1347, 0.3455, 0.009], ["O", "4c", 0, 0.4372, 0.25], ["O", "8d", 0.1485, 0.066, 0.5504], ["O", "8d", 0.1897, 0.2051, 0.1832]], "relaxed_in": "r²SCAN", "starting_structure": "a measured one from the Crystallography Open Database"}, "values": {"host_band_gap_eV": 3.37, "stable_charges": [1, -1], "transition_levels": [{"charges": "+1/-1", "above_valence_band_eV": 2.09, "below_conduction_band_eV": 1.28}]}, "ground_state": {"method": "r²SCAN", "program": "our DFT code", "energy_above_hull_meV_per_atom": 10, "magnetic_order": "none"}, "notes_on_the_results": {"notes": ["Charges from +1 to −1 were calculated, in a supercell of 128 atoms whose images lie 12.9 Å apart. There, at one mean-value k-point, away from Γ, VASP relaxed 14 defect structures with PBEsol, and then, with r²SCAN, the best at each charge that the defect held. A relaxation stops, often at its first step in the second functional, once it is predicted to gain under 4 meV more in the first or 8 meV in the second, and that gain is counted. One that runs out of steps may have up to 50 meV left. The size correction (after Kumagai and Oba) uses a static permittivity of 8 to 21 by axis. Of three sites it is on the one that is lowest at a charge of +1, by 0.09 and 0.32 eV in PBEsol. Its other charges were started only there, and on another site its levels may differ.", "VASP then ran HSE06 on three of the defect's structures and on the perfect cell, with the atoms held. Those are the states that were stable in r²SCAN or might become so, and the hybrid hasn't tested any other charge. The valence-band top is the perfect cell's highest level, moved by r²SCAN's step from its k-point to the true top, and the gap of 3.4 eV is HSE06's by our DFT code. These values leave out spin–orbit coupling, which narrows the ground state's gap by 0.05 eV.", "As the Fermi level rises through the gap, the defect's charge goes from +1 to −1. (+1/−1) lies 2.09 eV above the valence-band top and 1.28 eV below the conduction-band bottom. It takes more than one electron at once (negative U), and there the charge 0 lies 0.14 eV higher.", "Counting from the valence-band top, the study from r²SCAN's energies, in the same gap, has (+1/−1) at 1.94 eV.", "At a charge of +1, it has 1 Te at 2.11 Å and 1 Mg at 2.20 Å, where O had 1 Te at 1.87 Å and 1 Mg at 2.14 Å. At a charge of −1, it has 1 Mg at 2.04 Å and 1 Te at 2.35 Å, where O had 1 Te at 1.87 Å and 1 Mg at 2.14 Å, and lies 1.2 Å off the site.", "HSE06 often makes so wide a gap too narrow, by a few tenths of an eV or, in the widest, by over 2 eV, so levels may lie further from one edge or both than is given, and one just inside the true gap may be missed."], "on_the_method": {"known_error": "Twenty donors' levels were 0.13 eV from measured ones on average, but the eight deeper than 0.1 eV were 0.3 off and the worst 1.2."}}, "run_times": {"this_property": ["Our DFT code, r²SCAN single point (32 atoms, 24 k-points): 17 s on 4 vCPUs (AMD EPYC).", "Our DFT code, HSE06 single point with band energies (32 atoms, 24 k-points, bands at 1 k-point): 3.0 min on 16 vCPUs (AMD EPYC).", "Our DFT code, r²SCAN single point with band energies (32 atoms, 54 k-points, bands at 4 k-points): 11 s on 16 vCPUs (AMD EPYC).", "Our DFT code, r²SCAN DFPT Γ-point phonons, permittivity and Born charges with their ground state (32 atoms, 36 k-points, further k-points of its own for the field's response): 3.0 min on 16 vCPUs (Intel Xeon).", "pydefect, finite-size charge corrections, 15 runs: 2 to 3 s each on 4 vCPUs, summing to 40 s.", "Its runs, timed or not, include those on the perfect crystal, and the semilocal search for the defect's structures."]}}